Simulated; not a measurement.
{"formula": "C12H8AgF6N6P", "space_group": "P-1", "property": "electric field gradients and quadrupole couplings", "method": {"name": "r²SCAN+rVV10", "program": "dft", "known_error": "In our tests on 74 crystals, 83 quadrupole couplings of various elements lay typically 10% from the measured ones, and within 25% four times in five, though small ones can be far off."}, "notes": ["The gradients are for atoms at rest. Vzz is the tensor's principal value of largest size. A coupling is the size of eQVzz/h, for the isotope's tabulated quadrupole moment Q (Stone, IAEA, INDC(NDS)-0833, 2021). A site's number counts its element's sites in the structure's order.", "Our tests had no ²H, and no ¹⁴N in a molecule. Where water or a CH₃, NH₃ or NH₄ group turns, a measured coupling is an average, and can be far smaller.", "The remaining notes are on the crystal's structure and ground state.", "r²SCAN+rVV10 puts Cu's and Ag's filled d levels too high, so such a compound's gap is typically 0.6 to 1.1 eV too narrow, and can close."], "caution": "Some of these results are doubtful; see the notes after them.", "values": {"sites": {"Ag": {"Vzz_1e21_V_per_m2": 18.0, "asymmetry": 0.95}, "C1": {"Vzz_1e21_V_per_m2": 2.68, "asymmetry": 0.61}, "C2": {"Vzz_1e21_V_per_m2": 1.95, "asymmetry": 0.97}, "C3": {"Vzz_1e21_V_per_m2": 4.17, "asymmetry": 0.08}, "C4": {"Vzz_1e21_V_per_m2": 3.47, "asymmetry": 0.12}, "C5": {"Vzz_1e21_V_per_m2": 3.14, "asymmetry": 0.83}, "C6": {"Vzz_1e21_V_per_m2": 3.24, "asymmetry": 0.18}, "P": {"Vzz_1e21_V_per_m2": -0.31, "asymmetry": 0.09}, "N1": {"Vzz_1e21_V_per_m2": -10.2, "asymmetry": 0.09, "Vzz_axis": "at 69° to its shortest bond (to N)", "isotope": "14N", "quadrupole_coupling_size_MHz": 5.03, "highest_NQR_line_MHz": 3.88}, "N2": {"Vzz_1e21_V_per_m2": -11.3, "asymmetry": 0.11, "Vzz_axis": "at 69° to its shortest bond (to N)", "isotope": "14N", "quadrupole_coupling_size_MHz": 5.58, "highest_NQR_line_MHz": 4.33}, "N3": {"Vzz_1e21_V_per_m2": -6.82, "asymmetry": 0.14, "Vzz_axis": "at 57° to its shortest bond (to C)", "isotope": "14N", "quadrupole_coupling_size_MHz": 3.37, "highest_NQR_line_MHz": 2.64}, "H1": {"Vzz_1e21_V_per_m2": 2.81, "asymmetry": 0.04, "isotope": "2H", "quadrupole_coupling_size_MHz": 0.194, "highest_NQR_line_MHz": 0.148}, "H2": {"Vzz_1e21_V_per_m2": 2.82, "asymmetry": 0.05, "isotope": "2H", "quadrupole_coupling_size_MHz": 0.195, "highest_NQR_line_MHz": 0.149}, "H3": {"Vzz_1e21_V_per_m2": 2.75, "asymmetry": 0.08, "isotope": "2H", "quadrupole_coupling_size_MHz": 0.19, "highest_NQR_line_MHz": 0.146}, "H4": {"Vzz_1e21_V_per_m2": 2.89, "asymmetry": 0.04, "isotope": "2H", "quadrupole_coupling_size_MHz": 0.199, "highest_NQR_line_MHz": 0.152}, "F1": {"Vzz_1e21_V_per_m2": 18.8, "asymmetry": 0.01}, "F2": {"Vzz_1e21_V_per_m2": 19.0, "asymmetry": 0.02}, "F3": {"Vzz_1e21_V_per_m2": 18.9, "asymmetry": 0.01}}}, "structure": {"cell": {"a": 7.39, "b": 7.347, "c": 7.712, "alpha": 64.16, "beta": 75.63, "gamma": 85.45}, "sites": [["Ag", "1a", 0, 0, 0], ["C", "2i", 0.1434, 0.6202, 0.9255], ["C", "2i", 0.3077, 0.7584, 0.8454], ["C", "2i", 0.3695, 0.1552, 0.313], ["C", "2i", 0.396, 0.9768, 0.291], ["C", "2i", 0.4271, 0.0614, 0.7988], ["C", "2i", 0.4801, 0.7094, 0.7564], ["P", "1g", 0, 0.5, 0.5], ["N", "2i", 0.0263, 0.3007, 0.0509], ["N", "2i", 0.1734, 0.4246, 0.9731], ["N", "2i", 0.282, 0.9321, 0.8656], ["H", "2i", 0.2338, 0.1891, 0.3831], ["H", "2i", 0.2823, 0.8682, 0.3414], ["H", "2i", 0.3994, 0.1984, 0.8201], ["H", "2i", 0.5048, 0.4313, 0.2582], ["F", "2i", 0.0448, 0.6635, 0.5733], ["F", "2i", 0.1433, 0.3469, 0.6173], ["F", "2i", 0.1695, 0.5977, 0.304]], "relaxed_in": "r²SCAN+rVV10", "starting_structure": "a measured one from the Crystallography Open Database"}, "ground_state": {"method": "r²SCAN+rVV10", "program": "dft", "energy_above_hull_meV_per_atom": 275, "magnetic_order": "none"}, "notes_on_the_results": {"notes": ["By Löwdin's projections, N1's p orbital along the axis of Vzz holds 1.56 electrons, and the two across it 1.08 each on average; N2's p orbital along the axis of Vzz holds 1.58 electrons, and the two across it 1.05 each on average; N3's p orbital along the axis of Vzz holds 1.56 electrons, and the two across it 1.19 each on average. These counts move charge from anions to cations, so they compare only between sites with like neighbours, and to about 0.03 electron. In our tests such counts followed large changes of a gradient, but not always those of about 10%.", "Where the asymmetry is near 1, Vzz's sign and axis say little."]}, "run_times": {"this_property": ["r²SCAN+rVV10 single point with electric field gradients (34 atoms, 120 k-points): 19 s on 16 vCPUs (AMD EPYC).", "r²SCAN+rVV10 single point (34 atoms, 120 k-points): 24 s on 16 vCPUs (AMD EPYC).", "Together these used 11 vCPU-minutes."]}}